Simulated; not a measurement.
{"formula": "Rb2CaZn3F12", "space_group": "R-3m", "property": "plasma frequency and Fermi velocity", "method": {"name": "r²SCAN", "program": "The DFT code and BoltzTraP2 26.3.1", "known_error": "In our tests on 28 metals, its plasma frequencies missed the measured ones by 13% in the median and were mostly too high, most of all in the magnets Fe and FeSn, at 1.7 and 2.6 times the measured."}, "notes": ["BoltzTraP2 interpolated the bands from 231 irreducible k-points. The sums over the Fermi surface are at 300 K, without spin–orbit coupling. The plasma frequency is Drude's, unscreened. All electrons are taken to have one mean free path λ, which isn't calculated. Correlations that make electrons heavier are left out.", "These are the figures of the magnetic order that is given, and can change much with that order.", "The remaining notes are on the crystal's structure and ground state.", "Without a U, r²SCAN can turn an insulating oxide or halide with moments into a metal.", "r²SCAN can give a metal moments that are too large, or that the real one lacks, and can choose the wrong order."], "caution": "The crystal's structure or ground state is in some doubt; see the notes after the results.", "values": {"plasma_frequency_eV": 1.31, "rms_fermi_velocity_1e5_m_per_s": 1.97, "resistivity_times_mean_free_path_1e-16_ohm_m2": 61.2, "lowest_plasma_frequency_eV": 0.45, "highest_plasma_frequency_eV": 1.58, "resistivity_times_mean_free_path_along_best_axis_1e-16_ohm_m2": 43.0, "resistivity_times_mean_free_path_along_worst_axis_1e-16_ohm_m2": 397, "spin_polarisation_of_current_percent": -100}, "structure": {"cell": {"a": 7.445, "c": 17.279}, "sites": [["Rb", "6c", 0, 0, 0.3851], ["Ca", "3a", 0, 0, 0], ["Zn", "9d", 0.5, 0, 0.5], ["F", "18h", 0.1289, 0.8711, 0.1668], ["F", "18h", 0.1604, 0.8396, 0.9438]], "relaxed_in": "r²SCAN", "starting_structure": "a calculated one from the Alexandria database"}, "ground_state": {"method": "r²SCAN", "program": "dft", "energy_above_hull_meV_per_atom": 31, "magnetic_order": "ferromagnetic", "kind_of_order_is_decided_in_this_method": false}, "notes_on_the_results": {"notes": ["The plasma frequency is 1.58 eV in the ab plane and 0.45 along c, with a root mean square of 1.31.", "The resistivity times λ is 43.0 × 10⁻¹⁶ Ω m² in the ab plane and 397 along c, with a harmonic mean of 61.2.", "The mean plasma frequency is 0.01 eV for the majority spin and 1.31 eV for the minority spin, which add in squares. In these sums the two spins have 0.00 and 0.26 states per eV and atom. With one relaxation time, the current's spin polarisation is 100%, in favour of the minority spin.", "The remaining notes are on the crystal's structure and ground state.", "The magnetic order is undecided, since the lowest states are too close to rank with confidence.", "The ground state's Fermi level lies about 0.5 eV below a gap of about 5.7 eV, with 2 holes between them for every 18 atoms."]}, "run_times": {"this_property": ["r²SCAN single point with band energies, 5 runs (18 atoms, 400 k-points, spin-polarised): from 27 s (bands at 44 k-points) to 98 s (bands at 320 k-points) on 16 vCPUs (Intel Xeon), summing to 5.2 min.", "BoltzTraP2, band interpolation and Boltzmann transport, 3 runs (18 atoms, 7 bands): from 5 s (44 irreducible k-points) to 5 s (231 irreducible k-points) on 4 vCPUs (AMD EPYC), summing to 15 s.", "Together these used 83 vCPU-minutes."]}}